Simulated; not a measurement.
{"formula": "LaYO2Se", "space_group": "P2_1/m", "property": "orbital make-up of the electronic states", "method": {"name": "r²SCAN, with Löwdin's projections of the states", "program": "our DFT code", "known_error": "In our tests on 61 crystals, our DFT code and VASP agreed within 0.05 eV on a centre and 1 point on a share nine times in ten, but another choice of orbitals often changes a share by 10 to 60% of itself, and typically moves a centre by 0.1 eV, or by 0.3 for an early metal's d and 0.7 for a metal's p."}, "notes": ["Our DFT code projects the states on free atoms' orbitals, made orthogonal by Löwdin's method, and our own script averages over energy, so counts and shares are approximate.", "A shell's centre is the mean energy of the middle 80% of its filled states, over all its element's atoms, and its marks are the means around their 10% and 90% points. Its count includes its share of the bonds, so a formally empty shell has one too.", "What a shell has below the lowest energy that is counted, as in the 2s bands of N, O and F, is left out, so its count can be short.", "Energies are from the valence-band top, and states are counted down to −12 eV. A shell may have gaps between its marks, so its centre is a mean and needn't be a level. Weight in a distant band can pull a mark far out, and the centre too.", "The shares of the highest filled and the lowest empty state are means over any states that are degenerate with them. Those within 0.3 eV can differ, since a flatter band nearby can outweigh that state.", "The rest of the states lies in shells that aren't named, such as most elements' outer s, or in no orbital, as between the atoms. Most metals' empty p shells aren't projected on, so their neighbours' counts and shares take in part of that weight.", "The d shells of La and Y are wide enough to take in part of the neighbours' states, so their weight in the filled states can be too high.", "The f shell of La is empty in the free atom, so its count is mixed in from other states, and its weight in the filled states depends much on the projection.", "r²SCAN puts the empty f levels of La too low, so their share of the lowest empty states can be too high.", "These states are calculated without spin–orbit coupling, which would split Se 4p.", "The remaining notes are on the crystal's structure and ground state.", "The gap in r²SCAN is typically 20 to 30% too narrow, by our tests."], "values": {"filled_shells": {"La 5d": {"electrons_per_atom": 1.3, "centre_eV": -3.07, "lower_mark_eV": -5.7, "upper_mark_eV": -1.2}, "La 4f": {"electrons_per_atom": 0.2, "centre_eV": -2.28, "lower_mark_eV": -3.7, "upper_mark_eV": -0.8}, "Y 4d": {"electrons_per_atom": 1.3, "centre_eV": -2.98, "lower_mark_eV": -5.4, "upper_mark_eV": -1.2}, "O 2p": {"electrons_per_atom": 4.8, "centre_eV": -2.98, "lower_mark_eV": -3.9, "upper_mark_eV": -1.7}, "Se 4p": {"electrons_per_atom": 4.8, "centre_eV": -1.28, "lower_mark_eV": -2.5, "upper_mark_eV": -0.6}}, "shares_within_0.3_eV_of_the_valence_band_top_percent": {"Se 4p": 83, "O 2p": 7, "La 5d": 3, "Y 4d": 3, "La 4f": 1, "the rest": 2}, "shares_within_0.3_eV_of_the_conduction_band_bottom_percent": {"La 5d": 55, "La 4f": 15, "Y 4d": 12, "O 2p": 4, "Se 4p": 1, "the rest": 13}, "shares_of_the_highest_filled_state_percent": {"Se 4p": 84, "O 2p": 9, "Y 4d": 2, "La 5d": 1, "La 4f": 1, "the rest": 2}, "shares_of_the_lowest_empty_state_percent": {"La 5d": 62, "Y 4d": 13, "La 4f": 9, "O 2p": 4, "Se 4p": 1, "the rest": 13}}, "structure": {"cell": {"a": 6.674, "b": 4.107, "c": 7.815, "beta": 108.38}, "sites": [["La", "2e", 0.1919, 0.25, 0.4282], ["Y", "2e", 0.1709, 0.25, 0.9204], ["O", "2e", 0.9855, 0.25, 0.6299], ["O", "2e", 0.9853, 0.25, 0.1117], ["Se", "2e", 0.549, 0.25, 0.2466]], "relaxed_in": "r²SCAN", "starting_structure": "a calculated one from the Alexandria database"}, "ground_state": {"method": "r²SCAN", "program": "our DFT code", "energy_above_hull_meV_per_atom": 16, "magnetic_order": "none"}, "run_times": {"this_property": ["Our DFT code, r²SCAN single point with density of states (10 atoms, 96 k-points, 1,008-point k-mesh for the density of states): 24 s on 16 vCPUs (AMD EPYC)."]}}